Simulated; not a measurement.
{"formula": "Tl3CdMn2Cl9", "space_group": "P-3m1", "property": "magnetocrystalline anisotropy and orbital moments", "method": {"name": "r²SCAN with spin–orbit coupling, in the projected form, by second variation", "program": "dft", "known_error": "On insulators with first-row d³ or high-spin d⁵ ions in our tests, it missed the measured anisotropy by up to 0.35 meV per magnetic atom. On eight of those in the DFT code, second variation missed by up to 0.13 meV, which was half of that crystal's measured value, and gave the wrong sign for one with a tiny anisotropy. r²SCAN has no unique form for spins that can tilt. On 60 random magnets with small cells, in the DFT code but with older PAW data and coarser k-meshes, the spin–orbit part in its multicollinear form, which we trust less, differed from the projected form's by a median of 21%, and had the other sign for 6. In the projected form, second variation came within 10% of self-consistent runs for 56 of the 58 of those that had both."}, "notes": ["In the calculated order, spins are opposed in all of the Mn–Mn pairs at 4.99 Å and in none at 7.13 Å. The real crystal's pattern can be another.", "Spin–orbit coupling is added to the collinear state by second variation. In r²SCAN the spin moments within atomic spheres are Mn ±4.38 μB. This calculation leaves out the U, so its moments and gap differ from the ground state's. Without spin–orbit coupling, and on a rough k-mesh, the gap is about 3.1 eV.", "The anisotropy is for 0 K, and includes the dipolar energy. We haven't tested the orbital moments against measurements.", "The remaining notes are on the crystal's structure and ground state.", "In our tests on five chlorides and bromides, the gap in r²SCAN with a U was up to 1.5 eV too narrow.", "r²SCAN+U+rVV10 can choose the wrong magnetic order, or give one to a crystal that really has none."], "caution": "Some of these results are doubtful; see the notes after them.", "structure": {"cell": {"a": 7.129, "c": 8.734}, "sites": [["Tl", "1a", 0, 0, 0], ["Tl", "2d", "1/3", "2/3", 0.3359], ["Cd", "1b", 0, 0, 0.5], ["Mn", "2d", "1/3", "2/3", 0.839], ["Cl", "3e", 0.5, 0, 0], ["Cl", "6i", 0.1698, 0.8302, 0.6714]], "relaxed_in": "r²SCAN+U+rVV10 (U = 1.7 eV on Mn)", "starting_structure": "a calculated one from the Alexandria database"}, "values": {"anisotropy_constant_MJ_per_m3": -0.0087, "anisotropy_energy_meV_per_magnetic_atom": -0.01, "easy_plane_at_right_angles_to": "c", "direction_is_clear_of_the_known_error": false, "orbital_moments_μB": {"spins along c": {"Mn": 0.005}, "spins along a": {"Mn": 0.005}}}, "ground_state": {"method": "r²SCAN+U+rVV10", "program": "dft", "energy_above_hull_meV_per_atom": 30, "magnetic_order": "antiferromagnetic"}, "notes_on_the_results": {"notes": ["The spins come out lying in the plane at right angles to c. Along c they cost 0.0105 meV per magnetic atom more, so K = −0.0087 MJ/m³. K is less than semilocal functionals usually miss by in an insulator, so which direction is easier isn't settled.", "In meV per magnetic atom, the energy along a less that along c is made of +0.0002 from spin–orbit coupling in second variation and −0.0107 from the dipolar fields between the atoms (without a sample's shape). Half the change in each element's spin–orbit energy is Tl +0.0001, Cd −0.0001, Mn +0.0001, Cl +0.0001. That splits what two elements cause together equally between them, and would add up to the first part if second order were exact.", "Orbital moments are means over a site's atoms, projected on orthogonalised (Löwdin) atomic orbitals, in second variation, and positive where parallel to the atom's spin.", "The dipolar part is summed over the spin density of the run without spin–orbit coupling. It leaves out each atom's field on itself, taking an atom to be all the points that lie nearest to it. With touching spheres as the atoms, it would be −0.0106 meV per magnetic atom, in place of −0.0107.", "In its projected form, r²SCAN sees the spin density only along the direction that is being tested, so a tilt of the spins away from that direction has no exchange field.", "The finest k-mesh has 288 points, with a smearing of 0.05 eV. The directions are compared by their free energies at that smearing. The PAW data and the cutoff, of 528 eV, are the defaults of the DFT code."]}, "run_times": {"this_property": ["r²SCAN single point (15 atoms, 36 k-points, spin-polarised): 18 s on 4 vCPUs (Intel Xeon).", "NumPy and SciPy, dipolar sum over the spin density: 14 s on 4 vCPUs (Intel Xeon).", "r²SCAN single point with force-theorem magnetic anisotropy, continued from the converged state, 2 runs (15 atoms, 36 k-points, spin-polarised): 57 s and 2.8 min (288-point k-mesh for the non-self-consistent bands) on 4 vCPUs (Intel Xeon).", "Together these used 17 vCPU-minutes."]}}